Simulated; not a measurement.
{"formula": "HgTe0.257S0.743", "space_group": "F-43m", "property": "random alloy", "of": {"alloy": "HgTe1-xSx", "x": 0.743}, "method": {"name": "r²SCAN+rVV10 on a special quasirandom cell of 70 atoms, at 0 K and without the entropy of mixing; the gap is HSE06's without spin–orbit coupling, self-consistent on one k-point, plus what a dense mesh adds in the end members, and with degenerate band edges averaged", "program": "The DFT code, and icet 4.0 for the arrangement", "known_error": "In our tests on 14 alloys of tetrahedral semiconductors, the gap (with spin–orbit coupling, where that was calculated) was on average 0.2 eV narrower than the measured one (mostly at low temperature); outside the nitrides the bowing was on average 0.1 eV off, and usually too small; and six alloys' interaction parameters lay on average 0.03 eV from those fitted to phase diagrams, usually above."}, "notes": ["HgTe's gap counts as negative, since its bands are inverted.", "The distances are means over each shared site's 4 nearest atoms.", "Our list of phases has no other structure of this formula, so none was compared."], "structure": {"cell": {"a": 6.048}, "sites": [["Hg", "4a", 0, 0, 0], [{"Te": 0.257, "S": 0.743}, "4c", 0.25, 0.25, 0.25]], "relaxed_in": "r²SCAN+rVV10", "starting_structure": "one between the relaxed HgTe and HgS, both begun in the structure of HgTe, which is a measured one from the Crystallography Open Database"}, "values": {"band_gap_eV": 0.17, "band_gap_with_spin_orbit_eV": 0.04, "gap_type": "direct", "valence_top_at": "Γ", "conduction_bottom_at": "Γ", "bowing_at_this_x_eV": 0.49, "end_members_gaps_in_this_structure_eV": {"HgTe": -0.09, "HgS": 0.39}, "mixing_energy_meV_per_atom": 15.5, "interaction_parameter_eV_per_shared_site": 0.162, "formation_energy_eV_per_atom": -0.174, "density_g_per_cm3": 7.73, "volume_Å3_per_atom": 27.65, "volume_above_vegards_law_percent": -0.5, "mean_nearest_neighbour_distances_Å": {"Hg–Te": 2.79, "Hg–S": 2.57}}, "ground_state": {"method": "r²SCAN+rVV10", "program": "dft", "energy_above_hull_meV_per_atom": 47}, "notes_on_the_results": {"notes": ["The gap with spin–orbit coupling is HSE06's, less the 0.13 eV by which the coupling raises the valence top in r²SCAN+rVV10 in this cell.", "Among measured and predicted phases the hull is of HgS (P3_221) and HgTe (F-43m), and lies 32 meV per atom below the end members in this structure, from which the mixing energy is taken.", "The structure is the supercell's average, in HgTe's symmetry, and the atoms lie up to 0.40 Å from its sites. A learned potential took the relaxation's first steps, and DFT finished it.", "The formation energy is relative to solid Hg, orthorhombic S₈ and trigonal Te."]}, "run_times": {"this_property": ["r²SCAN+rVV10 single point, 10 runs (2 atoms): from 2 s (1,024 k-points, light settings) to 38 s (9×9×9 k-mesh, spin-polarised, light settings) on 4 vCPUs, summing to 92 s.", "r²SCAN+rVV10 relaxation, 4 runs (2 atoms): from 7 s (12×12×12 k-mesh, 4 steps) to 98 s (11×11×11 k-mesh, 7 steps) on 4 vCPUs, summing to 2.1 min.", "r²SCAN+rVV10 relaxation (70 atoms, 2×2×2 k-mesh, 7 steps): 7.7 min on 16 vCPUs (AMD EPYC).", "r²SCAN+rVV10 single point with band energies, 8 runs (2 atoms): from 3 s (9×9×9 k-mesh, bands at 2 k-points) to 19 s (9×9×9 k-mesh, bands at 108 k-points) on 4 vCPUs, summing to 67 s.", "r²SCAN+rVV10 single point with band energies (70 atoms, 1 k-point, bands at 1 k-point): 45 s on 16 vCPUs (AMD EPYC).", "r²SCAN+rVV10 single point with density of states (2 atoms, 2,000 k-points): 17 s on 4 vCPUs (Intel Xeon).", "r²SCAN+rVV10+SOC single point with density of states (2 atoms, 2,000 k-points): 9 s on 16 vCPUs (Intel Xeon).", "r²SCAN+rVV10+SOC single point with band energies, 3 runs (2 atoms): from 7 s (35 k-points, bands at 1 k-point) to 50 s (2,000 k-points, bands at 8 k-points) on 4 vCPUs (Intel Xeon), summing to 71 s.", "r²SCAN+rVV10+SOC single point with band energies (70 atoms, 1 k-point, bands at 1 k-point): 18 min on 16 vCPUs (AMD EPYC).", "The learned potential PET-MAD, first guess at the structure, which DFT may not use (2 atoms): 8 s on 4 vCPUs (Intel Xeon).", "The learned potential PET-MAD, relaxations of the shaken end members, with the choice of their supercell (70 atoms): 26 s on 4 vCPUs (AMD EPYC).", "HSE06 single point with band energies, 4 runs (2 atoms, bands at 1 k-point): from 5 s to 15 s (both of those: 35 k-points) on 16 vCPUs, summing to 40 s.", "icet and the learned potential PET-MAD, search for a special quasirandom structure, and its relaxation to start DFT from (70 atoms): 36 s on 4 vCPUs (AMD EPYC).", "HSE06 single point with unfolded bands (70 atoms, 1 k-point, bands at 1 k-point): 7.0 min on 16 vCPUs (AMD EPYC).", "Together these used 9.6 vCPU-hours.", "Of these, the runs added for a random alloy's supercell used 9.5 vCPU-hours.", "Its runs, timed or not, include those on its pure end members."]}}